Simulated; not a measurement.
{"material": "amorphous Ni₈₁P₁₉", "nominal_atomic_percent": {"Ni": 81.0, "P": 19.0}, "how_its_cells_were_made": "The learned potential PET-MAD-S 1.6 cooled 6 melts of about 100 atoms (starting temperature 1500 to 1800 K) at 17 to 20 K/ps, with its pressure corrected to DFT's, to 45% of their starting temperature, and then to 300 K in a few ps. VASP, in r²SCAN at one k-point, with collinear spin from a ferromagnetic start, then relaxed each glass's atoms and volume at 0 K. So fast a quench leaves more disorder than a real glass has, and the composition may really crystallise or unmix.", "cell": "Number 6 of 6. One cell's values scatter about the glass's.", "atoms_in_the_cell": {"Ni": 79, "P": 18}, "structure": {"method": "A learned potential's quench, relaxed in r²SCAN by VASP.", "cubic_cell_side_angstrom": 10.147, "positions_angstrom": {"Ni": [[9.45, 1.19, 1.44], [0.78, 0.83, 5.38], [7.55, 4.74, 9.08], [5.33, 8.13, 1.92], [5.79, 4.59, 4.88], [0.34, 2.11, 9.38], [1.14, 9.84, 0.58], [4.33, 0.15, 7.78], [5.39, 1.59, 1.56], [2.8, 1.09, 9.39], [0.42, 5.59, 1.36], [4.96, 7.09, 4.15], [9.41, 6.96, 3.2], [3.2, 8.77, 3.38], [8.42, 3.74, 7.15], [3.14, 5.37, 0.52], [1.4, 0.42, 3.01], [7.63, 6.25, 7.12], [0.49, 4.93, 4.1], [8.26, 4.99, 4.91], [2.43, 9.56, 6.46], [7.21, 3.58, 2.81], [8.84, 7.6, 5.48], [9.93, 5.51, 6.75], [3.07, 7.5, 5.43], [1.69, 1.97, 1.21], [8.44, 8.75, 7.69], [3.2, 0.73, 4.68], [0.06, 3.12, 2.66], [0.8, 7.68, 7.17], [4.15, 7.02, 9.18], [1.72, 4.17, 6.07], [5.59, 1.5, 9.37], [7.11, 7.88, 9.95], [2.84, 7.8, 1.04], [4.88, 9.29, 9.96], [5.64, 5.97, 0.78], [6.18, 3.22, 7.62], [6.96, 8.61, 4.03], [4.84, 9.21, 5.55], [7.29, 2.58, 5.42], [1.47, 6.52, 9.37], [5.12, 6.31, 6.65], [2.59, 8.83, 8.97], [1.9, 6.64, 3.1], [6.01, 8.35, 7.75], [5.11, 10.12, 3.23], [4.79, 4.29, 2.45], [8.44, 0.2, 5.23], [2.37, 1.9, 6.93], [2.31, 4.19, 2.45], [0.84, 0.08, 8.11], [10.05, 4.55, 9.07], [7.04, 9.94, 1.14], [2.73, 6.03, 7.38], [2.28, 3.87, 8.57], [5.51, 2.3, 3.85], [3.78, 3.02, 0.41], [8.15, 5.97, 0.93], [8.84, 3.65, 0.78], [9.18, 6.73, 8.91], [4.73, 4.66, 8.92], [9.01, 10.12, 9.61], [0.93, 8.44, 4.65], [1.76, 2.66, 4.25], [7.5, 1.07, 3.16], [4.05, 4.08, 6.65], [9.68, 2.97, 5.24], [4.82, 1.81, 6.13], [6.83, 0.78, 7.16], [9.61, 7.98, 0.96], [3.45, 2.05, 2.72], [9.23, 1.4, 7.24], [6.89, 6.08, 3.02], [7.92, 2.19, 9.13], [9.21, 9.36, 3.0], [6.17, 3.63, 0.5], [3.42, 0.07, 1.4], [3.35, 5.28, 4.49]], "P": [[7.47, 2.02, 1.14], [8.89, 4.9, 2.74], [9.97, 9.38, 6.34], [3.97, 6.34, 2.33], [1.39, 3.92, 0.43], [6.91, 9.89, 9.03], [9.63, 1.34, 3.7], [1.34, 6.3, 5.46], [6.18, 6.32, 8.73], [3.78, 3.19, 4.68], [3.85, 8.13, 7.32], [0.37, 8.42, 9.22], [6.81, 6.66, 5.19], [4.07, 2.53, 8.24], [7.62, 7.94, 2.0], [0.39, 3.15, 7.4], [6.31, 0.54, 5.0], [1.08, 8.5, 2.37]]}}, "density": {"method": "The volume that VASP's r²SCAN gave after the learned potential's quench.", "known_error": "Against 31 measured amorphous metals it was 3% high on average, and its root-mean-square error in a change was 9%.", "g_per_cm3": 8.26}}